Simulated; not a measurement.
{"formula": "Zn2SnSiP4", "space_group": "I-4", "property": "point defect", "of": {"defect": "Al on Sn's site"}, "method": {"name": "HSE06 supercell at one k-point, with the atoms held where r²SCAN left them after a search in PBEsol, and corrected for its size", "program": "VASP 6.6.1, with our DFT code for the band gap and the permittivities, and pydefect 0.10.1 for the correction", "known_error": "Only two deep acceptors' levels were checked, which were 0.06 and 0.13 eV deeper than measured."}, "notes": ["Charges from +1 to −1 were calculated, in a supercell of 48 atoms whose images lie 10.3 Å apart. There, at one mean-value k-point, away from Γ, VASP relaxed ten defect structures with PBEsol, and then, with r²SCAN, the best at each charge that the defect held. A relaxation stops, often at its first step in the second functional, once it is predicted to gain under 4 meV more in the first or 8 meV in the second, and that gain is counted. One that runs out of steps may have up to 50 meV left. The size correction (after Kumagai and Oba) uses a static permittivity of 12.1.", "Only the nearest neighbours are listed, so longer bonds may be left out.", "A shallow level's depth isn't the hybrid's own, since the model takes its mass and permittivity from the study in r²SCAN.", "The remaining notes are on the crystal's structure and ground state.", "The gap in r²SCAN is typically 20 to 30% too narrow, by our tests."], "caution": "Some of these results are doubtful; see the notes after them.", "values": {"host_band_gap_eV": 1.95, "stable_charges": [0, -1], "transition_levels": [{"charges": "0/-1", "above_valence_band_eV": 0.04, "below_conduction_band_eV": 1.91, "kind": "shallow acceptor"}]}, "structure": {"cell": {"a": 5.512, "c": 10.9}, "sites": [["Zn", "2a", 0, 0, 0], ["Zn", "2c", 0, 0.5, 0.25], ["Sn", "2b", 0, 0, 0.5], ["Si", "2d", 0, 0.5, 0.75], ["P", "8g", 0.2284, 0.2482, 0.8667]], "relaxed_in": "r²SCAN", "starting_structure": "a calculated one from the Open Quantum Materials Database"}, "ground_state": {"method": "r²SCAN", "program": "our DFT code", "energy_above_hull_meV_per_atom": 9, "magnetic_order": "none"}, "notes_on_the_results": {"notes": ["VASP then ran HSE06 on three of the defect's structures and on the perfect cell, with the atoms held. Those are the states that were stable in r²SCAN or might become so, and the hybrid hasn't tested any other charge. The valence-band top is the perfect cell's highest level, moved by r²SCAN's step from its k-point to the true top, and the gap of 1.9 eV is HSE06's by our DFT code. These values leave out spin–orbit coupling, which narrows the ground state's gap by 0.02 eV.", "As the Fermi level rises through the gap, the defect's charge goes from 0 to −1. (0/−1) is shallow: no deeper state of its hole was found, and a hydrogen-like model with a calculated band mass of 0.44 free-electron masses binds it by roughly 0.041 eV. No positive state was found to be stable in the gap (though the crossing (+1/−1) lies only 0.09 eV inside the valence band).", "Counting from the valence-band top, the study from r²SCAN's energies, in the same gap, has (0/−1) shallow, about 0.041 eV from the valence-band top by a hydrogen-like model.", "At a charge of −1, it has 4 P at 2.37 Å, where Sn had 4 P at 2.51 Å.", "In HSE06 some of the charge is in a band at a charge of 0, so that state is left out.", "These further numbers aren't settled. A state at a charge of 0 isn't counted, since some of the charge is in a band. If it is counted, then by HSE06's own states, at +1, 0 and −1, (0/−1) lies 0.16 eV above the valence-band top. The energy of so spread a hole depends on the cell. At its one k-point, the perfect crystal's highest filled level lies 0.16 eV below the valence-band top, and the hole gains up to 0.13 eV by exchange with itself."]}, "run_times": {"this_property": ["Our DFT code, r²SCAN single point (8 atoms, 4×4×4 k-mesh): 6 s on 4 vCPUs (Intel Xeon 6975P-C).", "Our DFT code, HSE06 single point with band energies (8 atoms, 5×5×5 k-mesh, bands at 6 k-points): 51 s on 16 vCPUs (AMD EPYC).", "Our DFT code, r²SCAN single point with band energies (8 atoms, 128 k-points, bands at 4 k-points): 5 s on 4 vCPUs (Intel Xeon 6975P-C).", "Our DFT code, r²SCAN DFPT Γ-point phonons, permittivity and Born charges with their ground state (8 atoms, 5×5×5 k-mesh, further k-points of its own for the field's response): 18 s on 16 vCPUs (AMD EPYC).", "pydefect, finite-size charge corrections, 11 runs: 2 to 3 s each on 4 vCPUs (AMD EPYC), summing to 32 s.", "Its runs, timed or not, include those on the perfect crystal, and the semilocal search for the defect's structures."]}}